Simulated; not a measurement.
{"material": "amorphous SiO₂/largely crystalline HfO₂ with an oxide layer of 50% La and 50% Lu, at 3.6×10¹⁴ cations/cm²", "family": "thinner and thicker dipole layers between amorphous silica and largely crystalline hafnia", "design": {"dopant": "Lu", "codopant": "La", "share": 50, "cations": 4}, "added_cations_1e14_per_cm2": {"La": 1.81, "Lu": 1.81}, "method": "Learned potentials made this structure. NEP89 quenched the two films, and PET-MAD relaxed them, and then, with every mass set to 25 u, melted the middle of the stack at 5000 K, held it at 3200 K for 4.5 ps, cooled it to 1400 K in 9 ps and then to 100 K, and relaxed it. r²SCAN at 500 eV (PAW, Γ point, dipole correction) then relaxed it for up to 12 steps, towards 0.12 eV/Å. Atoms tagged 0 stayed where the potentials put them, and those tagged 2 moved as one body. The undoped stacks' and crystalline oxides' values were calculated beforehand in the DFT code, with the same PAW files. A threshold shift is the vacuum step of a blank, which is the same stack with a layer of HfO₂, less this stack's. The blank's layer has as many cations as this one. What HSE06 adds to the blank is taken from a blank with eight. No cell was tested for whether bonds still join the silica to the hafnia.", "check_against_measurements": "At this dose the method failed its check. With La, Al and Y, mean shifts from the blank were 0.165 V off, where predicting no shift gives 0.166, though the three came out in the measured order. From the stack with no layer, which wasn't the check's zero, they were 0.05 V off. The measured values were interpolated or scaled from other doses, and the other elements and quantities are unchecked at this one. Measured with La alone, in other stacks: −55 mV for each 10¹⁴/cm² (Suarez-Segovia et al., IEEE Electron Device Letters), and −0.35 V from a cap of unknown dose (Sato et al., VLSI Symposium 2008). No measured shift was compared for Lu.", "limits": "There is no silicon channel, gate metal or fixed charge, and the layer was put at the interface by hand. The potentials have no explicit long-range electrostatics. PET-MAD's energies favour large dipoles more than r²SCAN's do, so it probably exaggerates differences between layers. The slab's free faces can set its gap. The melt's height is fixed by an assumed volume for each oxide, which the added thickness mostly repeats.", "note": "This is one small glass. Its step scatters from glass to glass by 0.6 to 1.2 V, depending on the layer, so only the mean of many is a prediction. A state's shares are as the DFT code divides it among the atoms, and another division would give other shares.", "zero_of_the_shifts": "The blank only adds HfO₂ to HfO₂, which should shift nothing, yet its vacuum step lies 0.21 ± 0.05 V from that of the stack with no layer, for an unknown cause. So the zero of these shifts is unsure by about that much, and those from the blank were mostly more negative than the measured ones.", "threshold_shift_of_all_cells_V": {"mean": -0.319, "standard_error": 0.07, "cells": 128, "mean_from_the_stack_with_no_layer": -0.106}, "r2SCAN": {"vacuum_step_hafnia_less_silica_eV": -0.081, "slab_gap_eV": 4.279, "highest_filled_state_shares": {"Si": 0.0, "O": 0.94, "Hf": 0.03, "Lu": 0.03, "La": 0.0}, "lowest_empty_state_shares": {"Si": 0.0, "O": 0.37, "Hf": 0.59, "Lu": 0.0, "La": 0.04}, "threshold_shift_V": -1.631, "largest_force_left_eV_per_angstrom": 0.11, "dopants": {"La": {"effective_coordination_number": 4.32, "oxygen_bond_angstrom": 2.388, "share_of_its_oxygens_on_Si": 0.64, "share_of_its_oxygens_on_Hf": 0.64}, "Lu": {"effective_coordination_number": 4.74, "oxygen_bond_angstrom": 2.171, "share_of_its_oxygens_on_Si": 0.4, "share_of_its_oxygens_on_Hf": 0.6}}, "Si_O_Si_bridges": 42, "oxygens_on_one_Si": 11, "O_O_bonds": 0}, "structure_from_the_learned_potentials": {"cell_angstrom": [10.5, 10.5, 29.0], "elements": "Si O Si O O O O Si Si Si O Si Si O O O O O Si O O O Si Si O O Si O O Si Si O Si O O O O O Si O O Si O O O O O Si Si O O O O Si Si O O O O O O Si Si O O O O Si O Si O O O Hf Hf O Hf Hf O Hf Hf O O O O O O O O O Hf Hf Hf O O O O O O O Hf Hf Hf Hf O O O O Hf O O O Hf O O Hf O O O O O Hf O O O O O Hf O O O O Hf O Hf Hf Hf Hf O O O O O Hf O Lu La La O O O Lu O O", "tags": "1111100100001101100111010101011000010011100001010010110000011100101110112221112112112111112221111212111212121111121222121121221211121111121112211111111111", "positions_angstrom": [[6.253, 6.325, 10.02], [1.597, 8.867, 15.165], [1.764, 4.615, 11.113], [2.295, 9.408, 12.588], [7.263, 0.339, 10.309], [4.228, 0.771, 6.426], [3.615, 0.023, 8.781], [9.936, 6.342, 10.49], [8.544, 1.323, 6.542], [1.654, 8.799, 7.047], [7.317, 7.693, 6.524], [6.32, 3.353, 6.579], [8.088, 4.799, 14.068], [7.281, 3.14, 10.337], [10.498, 6.438, 8.968], [0.541, 6.174, 15.768], [9.281, 7.605, 11.155], [3.289, 8.769, 6.878], [4.272, 9.977, 7.396], [6.843, 9.206, 12.428], [0.617, 0.916, 12.665], [7.924, 3.86, 15.391], [1.027, 1.058, 6.258], [5.876, 3.121, 9.6], [3.034, 5.487, 8.443], [4.735, 2.381, 10.446], [7.544, 6.204, 7.166], [2.113, 6.813, 13.413], [8.376, 9.32, 8.407], [4.693, 2.172, 12.117], [8.45, 3.718, 11.292], [3.107, 3.1, 7.553], [0.102, 6.146, 7.388], [7.594, 2.522, 5.994], [7.888, 10.376, 6.127], [9.705, 2.688, 11.278], [9.104, 5.886, 6.859], [1.35, 9.315, 8.588], [2.098, 0.438, 12.103], [9.807, 0.228, 10.331], [8.906, 5.069, 10.576], [2.081, 4.222, 8.088], [1.308, 1.248, 7.863], [0.946, 4.78, 7.08], [2.177, 1.953, 5.48], [1.739, 3.908, 12.535], [8.712, 1.345, 8.187], [7.079, 0.18, 11.953], [7.343, 9.203, 7.127], [6.665, 4.953, 6.586], [4.814, 3.576, 12.844], [1.139, 9.95, 6.0], [6.567, 6.372, 11.535], [3.966, 5.724, 9.675], [8.544, 0.18, 9.311], [5.803, 9.532, 7.518], [6.145, 2.661, 8.057], [0.892, 7.412, 6.738], [7.179, 6.339, 8.745], [7.85, 3.77, 12.789], [1.591, 3.855, 9.641], [9.831, 1.13, 11.69], [2.012, 0.276, 8.975], [4.918, 3.121, 5.742], [3.269, 5.362, 11.06], [10.025, 1.533, 5.898], [1.886, 0.662, 10.51], [2.411, 8.336, 13.821], [5.386, 4.769, 9.618], [3.613, 2.255, 6.252], [4.824, 7.085, 9.677], [3.511, 0.572, 16.456], [2.047, 9.596, 21.671], [9.053, 7.925, 22.802], [0.314, 5.488, 21.193], [0.409, 6.191, 19.238], [9.083, 2.521, 20.506], [0.144, 5.177, 17.503], [9.062, 4.499, 21.699], [3.708, 5.51, 17.18], [5.585, 7.782, 18.945], [7.303, 6.68, 22.93], [5.549, 1.785, 18.605], [7.167, 1.037, 20.402], [5.551, 1.533, 22.376], [3.186, 5.041, 15.217], [9.294, 6.846, 17.319], [3.926, 8.342, 14.482], [0.413, 1.122, 16.596], [7.368, 8.984, 19.104], [3.794, 0.197, 22.209], [7.295, 0.197, 22.22], [5.55, 7.933, 22.795], [5.433, 4.46, 17.18], [3.81, 3.596, 20.156], [2.128, 9.67, 17.976], [2.373, 7.28, 17.263], [3.805, 9.119, 23.512], [2.123, 1.72, 18.603], [9.053, 1.529, 22.392], [0.306, 0.224, 18.44], [1.105, 5.058, 14.168], [3.843, 0.383, 18.511], [3.814, 5.492, 21.192], [3.829, 6.219, 19.232], [2.052, 1.533, 22.374], [7.255, 6.389, 19.276], [2.042, 7.026, 20.995], [7.185, 3.558, 17.369], [3.892, 8.897, 19.506], [9.023, 1.278, 18.806], [7.456, 1.649, 16.744], [2.058, 2.605, 20.569], [5.564, 4.505, 21.689], [9.103, 3.995, 17.747], [0.292, 0.195, 22.219], [5.544, 7.025, 20.989], [3.803, 6.678, 22.932], [3.334, 1.362, 12.535], [0.299, 9.115, 23.52], [9.534, 9.424, 17.374], [7.122, 0.433, 18.389], [7.293, 9.118, 23.52], [3.829, 1.111, 20.435], [2.062, 4.503, 21.69], [0.304, 6.674, 22.939], [7.304, 3.557, 19.88], [7.318, 5.489, 21.191], [0.29, 3.57, 20.115], [9.142, 8.421, 14.475], [2.034, 4.33, 17.574], [5.552, 9.598, 21.66], [10.251, 8.117, 15.942], [0.265, 8.837, 19.498], [3.514, 8.863, 16.386], [9.003, 7.794, 19.031], [5.535, 2.607, 20.599], [2.049, 7.928, 22.8], [5.942, 1.199, 12.445], [4.868, 7.332, 17.049], [0.389, 1.053, 20.409], [9.056, 7.022, 20.994], [9.047, 9.592, 21.674], [2.1, 7.914, 19.163], [0.645, 3.389, 15.23], [2.128, 2.342, 16.506], [4.641, 5.69, 13.497], [9.324, 1.811, 15.217], [7.004, 5.992, 14.086], [8.53, 0.757, 12.617], [5.414, 9.746, 17.727], [8.05, 7.595, 12.861], [0.759, 5.855, 11.268], [9.579, 5.362, 13.721]]}, "structure_after_r2SCAN": {"cell_angstrom": [10.5, 10.5, 29.0], "elements": "Si O Si O O O O Si Si Si O Si Si O O O O O Si O O O Si Si O O Si O O Si Si O Si O O O O O Si O O Si O O O O O Si Si O O O O Si Si O O O O O O Si Si O O O O Si O Si O O O Hf Hf O Hf Hf O Hf Hf O O O O O O O O O Hf Hf Hf O O O O O O O Hf Hf Hf Hf O O O O Hf O O O Hf O O Hf O O O O O Hf O O O O O Hf O O O O Hf O Hf Hf Hf Hf O O O O O Hf O Lu La La O O O Lu O O", "tags": "1111100100001101100111010101011000010011100001010010110000011100101110112221112112112111112221111212111212121111121222121121221211121111121112211111111111", "positions_angstrom": [[6.27, 6.293, 10.027], [1.808, 8.838, 15.022], [1.78, 4.516, 11.084], [2.406, 9.383, 12.455], [7.269, 0.343, 10.304], [4.228, 0.771, 6.426], [3.615, 0.023, 8.781], [9.999, 6.3, 10.498], [8.544, 1.323, 6.542], [1.654, 8.799, 7.047], [7.317, 7.693, 6.524], [6.32, 3.353, 6.579], [8.226, 4.783, 14.046], [7.312, 3.132, 10.336], [10.498, 6.438, 8.968], [0.79, 6.228, 15.617], [9.361, 7.575, 11.148], [3.289, 8.769, 6.878], [4.272, 9.977, 7.396], [6.906, 9.158, 12.392], [0.642, 0.842, 12.652], [8.076, 3.84, 15.347], [1.027, 1.058, 6.258], [5.906, 3.091, 9.61], [3.034, 5.487, 8.443], [4.769, 2.334, 10.443], [7.544, 6.204, 7.166], [2.295, 6.784, 13.266], [8.376, 9.32, 8.407], [4.733, 2.137, 12.118], [8.511, 3.682, 11.27], [3.107, 3.1, 7.553], [0.102, 6.146, 7.388], [7.594, 2.522, 5.994], [7.888, 10.376, 6.127], [9.746, 2.626, 11.231], [9.104, 5.886, 6.859], [1.35, 9.315, 8.588], [2.138, 0.427, 12.069], [9.821, 0.174, 10.311], [8.98, 5.022, 10.545], [2.081, 4.222, 8.088], [1.308, 1.248, 7.863], [0.946, 4.78, 7.08], [2.177, 1.953, 5.48], [1.71, 3.764, 12.474], [8.712, 1.345, 8.187], [7.108, 0.146, 11.948], [7.343, 9.203, 7.127], [6.665, 4.953, 6.586], [4.894, 3.542, 12.815], [1.139, 9.95, 6.0], [6.644, 6.32, 11.524], [3.975, 5.67, 9.683], [8.544, 0.18, 9.311], [5.803, 9.532, 7.518], [6.145, 2.661, 8.057], [0.892, 7.412, 6.738], [7.179, 6.339, 8.745], [7.956, 3.752, 12.776], [1.578, 3.8, 9.604], [9.861, 1.074, 11.665], [2.012, 0.276, 8.975], [4.918, 3.121, 5.742], [3.305, 5.21, 11.043], [10.025, 1.533, 5.898], [1.889, 0.714, 10.493], [2.59, 8.308, 13.68], [5.411, 4.738, 9.603], [3.613, 2.255, 6.252], [4.82, 7.037, 9.74], [3.752, 0.543, 16.279], [2.299, 9.486, 21.462], [9.305, 7.814, 22.593], [0.566, 5.378, 20.984], [0.634, 6.081, 19.021], [9.348, 2.425, 20.311], [0.334, 5.072, 17.265], [9.315, 4.388, 21.49], [3.913, 5.428, 17.042], [5.824, 7.678, 18.742], [7.556, 6.569, 22.72], [5.841, 1.717, 18.401], [7.42, 0.923, 20.194], [5.804, 1.422, 22.167], [3.332, 4.968, 15.065], [9.507, 6.786, 17.117], [4.126, 8.299, 14.288], [0.692, 1.038, 16.384], [7.58, 8.87, 18.913], [4.046, 0.086, 22.0], [7.548, 0.086, 22.011], [5.803, 7.822, 22.586], [5.619, 4.367, 17.035], [4.067, 3.499, 19.954], [2.377, 9.61, 17.794], [2.656, 7.23, 17.081], [4.058, 9.008, 23.303], [2.38, 1.658, 18.413], [9.306, 1.418, 22.183], [0.553, 0.148, 18.242], [1.259, 5.072, 14.074], [4.102, 0.327, 18.307], [4.066, 5.381, 20.983], [4.087, 6.129, 19.036], [2.305, 1.422, 22.165], [7.496, 6.274, 19.067], [2.294, 6.915, 20.786], [7.345, 3.443, 17.326], [4.142, 8.808, 19.291], [9.275, 1.219, 18.601], [7.687, 1.56, 16.568], [2.312, 2.514, 20.381], [5.816, 4.395, 21.48], [9.292, 3.919, 17.626], [0.545, 0.084, 22.01], [5.796, 6.914, 20.78], [4.056, 6.567, 22.723], [3.351, 1.364, 12.536], [0.551, 9.004, 23.311], [9.686, 9.408, 17.218], [7.408, 0.312, 18.188], [7.545, 9.007, 23.311], [4.09, 1.024, 20.234], [2.315, 4.392, 21.481], [0.556, 6.563, 22.73], [7.536, 3.461, 19.676], [7.571, 5.378, 20.982], [0.546, 3.462, 19.939], [9.354, 8.473, 14.346], [2.264, 4.289, 17.468], [5.805, 9.487, 21.451], [10.463, 8.127, 15.804], [0.495, 8.75, 19.271], [3.808, 8.805, 16.227], [9.226, 7.684, 18.843], [5.78, 2.5, 20.417], [2.302, 7.818, 22.591], [5.951, 1.131, 12.453], [5.127, 7.24, 16.835], [0.642, 0.953, 20.201], [9.309, 6.911, 20.785], [9.299, 9.482, 21.465], [2.333, 7.838, 18.972], [0.757, 3.523, 15.309], [2.374, 2.32, 16.358], [4.81, 5.687, 13.448], [9.5, 1.825, 15.142], [7.149, 5.985, 14.07], [8.556, 0.735, 12.592], [5.638, 9.662, 17.496], [8.16, 7.577, 12.862], [0.836, 5.804, 11.248], [9.7, 5.368, 13.673]]}, "run_times": ["melt and quench of 2 cells with the learned potential PET-MAD, 64 runs (154 atoms): 2,233 to 4,545 s each on 4 vCPUs (AMD EPYC, Intel Xeon).", "r²SCAN relaxation, 128 runs (154 atoms): 103 to 852 s each on 16 vCPUs (AMD EPYC, Intel Xeon).", "HSE06 single point, 4 runs (154 atoms): 422 to 694 s each on 16 vCPUs (AMD EPYC)."]}